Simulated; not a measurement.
{"formula": "PtSi", "space_group": "P6_3/mmc", "property": "electric field gradients and quadrupole couplings", "method": {"name": "r²SCAN", "program": "dft", "known_error": "These runs use's own PAW data, which differ from the ground state's."}, "notes": ["The gradients are for atoms at rest. Vzz is the tensor's principal value of largest size.", "Spin–orbit coupling is left out, which can move the gradients at and beside Pt. In our tests it moved some heavy elements' by next to nothing, and Bi's in Bi₂Se₃ by over half.", "We haven't compared a gradient at Pt with measurement, so the known error doesn't cover it."], "caution": "Some of these results are doubtful; see the notes after them.", "structure": {"cell": {"a": 3.716, "c": 5.292}, "sites": [["Pt", "2a", 0, 0, 0], ["Si", "2c", "1/3", "2/3", 0.25]], "relaxed_in": "r²SCAN", "starting_structure": "a calculated one from the Alexandria database"}, "values": {"sites": {"Pt": {"Vzz_1e21_V_per_m2": -13.5, "asymmetry": 0.0, "Vzz_axis": "along c (towards a neighbouring Pt)"}, "Si": {"Vzz_1e21_V_per_m2": 1.17, "asymmetry": 0.0}}}, "ground_state": {"method": "r²SCAN", "program": "dft", "energy_above_hull_meV_per_atom": 97, "magnetic_order": "none"}, "notes_on_the_results": {"notes": ["By Löwdin's projections in the DFT code, Pt's d orbitals hold 8.92 electrons, and dxy + dx²−y² − (dxz + dyz)/2 − dz² is +0.11, with z along the axis of Vzz. These counts move charge from anions to cations, so they compare only between sites with like neighbours, and to about 0.03 electron. A positive imbalance makes Vzz more positive, but uneven p orbitals, which aren't counted, often outweigh it.", "The gradient at Pt is what is left of large parts that cancel.", "At Si, a coarser mesh of k-points may change the gradient by up to a quarter, or by 0.04 × 10²¹ V/m² where it is small.", "The remaining notes are on the crystal's structure and ground state.", "The crystal lies 97 meV per atom above another structure of this formula, a measured one (COD 2106969) in space group Pnma."]}, "run_times": {"this_property": ["r²SCAN single point with electric field gradients (4 atoms, 18,900 k-points): 56 s on 4 vCPUs (Intel Xeon).", "r²SCAN single point with electric field gradients on a coarser k-mesh as a check (4 atoms, 7,744 k-points): 17 s on 4 vCPUs (Intel Xeon).", "r²SCAN single point (4 atoms, 4,212 k-points): 10 s on 4 vCPUs (AMD EPYC).", "Together these used 5.5 vCPU-minutes."]}}